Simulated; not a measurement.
{"formula": "LaMgAuZn2", "space_group": "Imm2", "property": "orbital make-up of the electronic states", "method": {"name": "r²SCAN, with Löwdin's projections of the states", "program": "our DFT code", "known_error": "In our tests on 61 crystals, our DFT code and VASP agreed within 0.05 eV on a centre and 1 point on a share nine times in ten, but another choice of orbitals often changes a share by 10 to 60% of itself, and typically moves a centre by 0.1 eV, or by 0.3 for an early metal's d and 0.7 for a metal's p."}, "notes": ["Our DFT code projects the states on free atoms' orbitals, made orthogonal by Löwdin's method, and our own script averages over energy, so counts and shares are approximate.", "A shell's centre is the mean energy of the middle 80% of its filled states, over all its element's atoms, and its marks are the means around their 10% and 90% points. Its count includes its share of the bonds, so a formally empty shell has one too.", "In our tests against measurement (in arXiv:1505.05245 and arXiv:2007.11150), r²SCAN put the d states of Zn and Cd 1.6 to 3.2 eV too high.", "Energies are from the Fermi level, and states are counted down to −12 eV, or −17 for La 5d and Zn 3d. A shell may have gaps between its marks, so its centre is a mean and needn't be a level. Weight in a distant band can pull a mark far out, and the centre too.", "Densities of states are of both spins, and are converged to about 5%, except beside narrow peaks and in dips. Those at the Fermi level are averaged over about 0.1 eV, so beside a steep edge they take in its tail.", "The d shell of La is wide enough to take in part of the neighbours' states, so its weight in the filled states and at the Fermi level can be too high.", "The f shell of La is empty in the free atom, so its count is mixed in from other states, and its weight in the filled states and at the Fermi level depends much on the projection.", "These states are calculated without spin–orbit coupling, which would split Au 5d."], "caution": "Some of these results are doubtful; see the notes after them.", "values": {"filled_shells": {"La 5d": {"electrons_per_atom": 2.6, "centre_eV": -2.16, "lower_mark_eV": -5.8, "upper_mark_eV": -0.2}, "La 4f": {"electrons_per_atom": 0.2, "centre_eV": -1.66, "lower_mark_eV": -5.3, "upper_mark_eV": -0.1}, "Au 5d": {"electrons_per_atom": 9.7, "centre_eV": -5.09, "lower_mark_eV": -5.8, "upper_mark_eV": -4.4}, "Zn 3d": {"electrons_per_atom": 10.0, "centre_eV": -7.39, "lower_mark_eV": -7.7, "upper_mark_eV": -7.0}}, "states_at_the_fermi_level_per_eV_per_atom": 0.57, "mean_states_per_eV_per_atom_in_ranges_from_the_fermi_level": {"−1.5 to 0 eV": 0.48, "−0.3 to 0 eV": 0.59, "0 to 0.3 eV": 0.6, "0 to 1.5 eV": 0.53}, "shares_at_the_fermi_level_percent": {"La 5d": 40, "La 4f": 5, "Au 5d": 2, "the rest": 53}, "states_at_the_fermi_level_per_eV_per_atom_of_its_element": {"La 5d": 1.13, "La 4f": 0.13, "Au 5d": 0.065, "Zn 3d": 0.007}}, "structure": {"cell": {"a": 4.134, "b": 4.24, "c": 12.175}, "sites": [["La", "2a", 0, 0, 0], ["Mg", "2b", 0, 0.5, 0.2496], ["Au", "2a", 0, 0, 0.6058], ["Zn", "2a", 0, 0, 0.388], ["Zn", "2b", 0, 0.5, 0.7537]], "relaxed_in": "r²SCAN", "starting_structure": "a calculated one from the Alexandria database"}, "ground_state": {"method": "r²SCAN", "program": "our DFT code", "energy_above_hull_meV_per_atom": 46, "magnetic_order": "none"}, "notes_on_the_results": {"notes": ["Within 1.5 eV of the Fermi level the density of states, per eV and atom and averaged over about 0.1 eV, is highest (0.73) at the upper end of that range. Within 1.5 eV of the Fermi level it is lowest (0.30) at +0.95 eV.", "The rest of the states lies in shells that aren't named, such as most elements' outer s, or in no orbital, as between the atoms. At the Fermi level it is so large that the named shells are a poor description. Most metals' empty p shells aren't projected on, so their neighbours' counts and shares take in part of that weight."]}, "run_times": {"this_property": ["Our DFT code, r²SCAN single point with density of states (5 atoms, 9×9×9 k-mesh, 17×17×17 k-mesh for the density of states): 31 s on 16 vCPUs (AMD EPYC)."]}}